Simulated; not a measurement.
{"formula": "K2Co3ScF12", "space_group": "C2/m", "property": "relaxed structure and formation energy", "method": {"name": "r²SCAN+U (U = 2.3 eV on Co)", "program": "dft", "known_error": "On oxides and halides with a U in our tests, it missed measured formation enthalpies by 0.03 eV per atom and volumes by 1% on average. Its competing phases and elements may have used any of our builds. Put on one zero, their energies agreed within 0.13 meV per atom in nine of ten, but about one magnetic run in fifty ended in another state."}, "notes": ["A learned potential took the relaxation's first steps, and DFT finished it. No distortion of lower symmetry was looked for, except any that an order of spins or orbitals brings, so the crystal may be unstable against one.", "The hull is built from a list of measured and predicted phases of these elements, in the same method. Most of those were relaxed by a learned potential and then loosely by DFT, which in a few left the potential's cell as it was.", "The energies of the metals with a U, and of O₂, F₂ and Cl₂, each have a shift that is fitted to measured formation enthalpies.", "In our tests on fluorides of Cr and Co, the method favoured the metal's higher valence by about 0.2 eV per metal atom, which bears on the energy above the hull.", "A label such as Co1 counts that element's sites, in the structure's order.", "The formation energy is relative to bcc K, Co's fitted energy, hcp Sc (ferromagnetic in r²SCAN, unlike the real metal; the moments lower that metal by about 40 meV per Sc atom) and F₂'s fitted energy.", "Our list of phases has no other structure of this formula, so none was compared.", "Its gap is called direct or indirect in the zone of the magnetic cell, which is twice as large as the crystal's primitive cell and folds its bands.", "In our tests on five chlorides and bromides, the gap in r²SCAN with a U was up to 1.5 eV too narrow. We have tested no fluoride, whose gap may be several eV too narrow.", "r²SCAN+U can choose the wrong magnetic order, or give one to a crystal that really has none.", "With a U, an order of the d orbitals can distort a crystal far more than it really does."], "caution": "Some of these results are doubtful; see the notes after them.", "structure": {"cell": {"a": 12.654, "b": 7.38, "c": 7.507, "beta": 124.65}, "sites": [["K", "4i", 0.3405, 0, 0.6991], ["Co", "2a", 0, 0, 0], ["Co", "4e", 0.25, 0.25, 0], ["Sc", "2c", 0, 0, 0.5], ["F", "4i", 0.0655, 0, 0.308], ["F", "4i", 0.3223, 0, 0.0477], ["F", "8j", 0.1187, 0.1872, 0.065], ["F", "8j", 0.1346, 0.1884, 0.6755]], "relaxed_in": "r²SCAN+U (U = 2.3 eV on Co)", "before_relaxation": {"source": "a calculated one from the Alexandria database", "space_group": "R-3m", "cell": {"a": 7.338, "c": 18.598}, "sites": [["K", "6c", 0, 0, 0.396], ["Co", "9d", 0.5, 0, 0.5], ["Sc", "3a", 0, 0, 0], ["F", "18h", 0.1325, 0.8675, 0.9395], ["F", "18h", 0.135, 0.865, 0.189]]}}, "values": {"formation_energy_eV_per_atom": -2.892, "energy_above_hull_meV_per_atom": 53, "band_gap_eV": 0.43, "gap_is_direct": true, "least_direct_gap_eV": 0.43, "density_g_per_cm3": 3.04, "volume_Å3_per_atom": 16.02, "magnetic_order": "antiferromagnetic", "kind_of_order_is_decided_in_this_method": false, "net_moment_μB_per_formula_unit": 0.0, "dimensions_of_bonding": 3, "is_polar": false, "nearest_neighbours_Å": {"Co–F": 1.89, "Sc–F": 2.0, "K–F": 2.75}, "neighbours": {"K": "6 F at 2.75 to 3.02 Å [1 more F at 3.55 Å]", "Co1": "6 F (4 at 1.89 and 2 at 1.96 Å) [CoF₆ octahedron, angles 86 to 94°]", "Co2": "6 F (2 at 2.00, 2 at 2.03 and 2 at 2.06 Å) [CoF₆ octahedron, angles 84 to 96°]", "Sc": "6 F (4 at 2.00 and 2 at 2.03 Å) [ScF₆ octahedron, angles 86 to 94°]", "F1 and F4": "1 Co at 1.96 to 2.06 Å, 1 Sc at 2.00 to 2.03 Å (Co–F–Sc 134 to 140°) and 1 K at 2.87 to 3.02 Å", "F2 and F3": "2 Co at 1.89 to 2.03 Å (135 to 138° apart) and 1 K at 2.75 to 2.77 Å"}, "shortest_distances_of_other_pairs_Å": {"K–Co": 3.57, "Co–Co": 3.66, "K–Sc": 3.67, "Co–Sc": 3.74, "K–K": 4.0}, "lowest_mixture_of_other_formulas": [{"formula": "KCoF4", "space_group": "Pbcm", "share_of_atoms": 0.333, "formation_energy_eV_per_atom": -2.542, "structure_is_by_analogy": true}, {"formula": "KSc2F7", "space_group": "Cmmm", "share_of_atoms": 0.278, "formation_energy_eV_per_atom": -4.077, "structure_is_from": "the Materials Project"}, {"formula": "CoF2", "space_group": "P4_2/mnm", "share_of_atoms": 0.25, "formation_energy_eV_per_atom": -2.363, "structure_is_from": "the Materials Project"}, {"formula": "KCoF3", "space_group": "Pm-3m", "share_of_atoms": 0.139, "formation_energy_eV_per_atom": -2.694, "structure_is_from": "the Materials Project"}], "energy_above_that_mixture_meV_per_atom": 53}, "notes_on_the_results": {"notes": ["The crystal's relaxation began in space group R-3m with 18 atoms in the primitive cell, and didn't keep that symmetry.", "Through its 6 F, each Co shares corners with 4 Co (Co–F–Co 135 to 138°) and 2 Sc. Through its 6 F, Sc shares corners with 6 Co. That count leaves out K.", "The magnetic order is undecided, since the lowest states are too close to rank with confidence.", "Against the structure on which the magnetic orders were first compared, the lowest one's relaxation shifts atoms by up to 0.13 Å.", "Occupations of the d shells' natural orbitals, out of 1 for each spin, with U = 2.3 eV on Co: Co2, majority 1.00 × 3, 0.99, 0.98 and minority 1.00 × 2, 0.09, 0.08, 0.03; Co1, majority 1.00 × 3, 0.99 × 2 and minority 1.00, 0.30, 0.22, 0.11, 0.10.", "The electrons with a U may settle in several states, and this is the lowest that a search found in this cell. The orbitals with a U have less symmetry than the starting structure, and the atoms were free to follow."]}, "run_times": {"relaxation_and_ground_state": ["The learned potential PET-OMat, first guess at the structure, which DFT may not use (18 atoms): 8 s on 4 vCPUs (Intel Xeon).", "r²SCAN+U single point, 5 runs (18 atoms, spin-polarised): from 27 s (50 k-points) to 90 s (36 k-points) on 4 vCPUs (Intel Xeon), summing to 4.3 min.", "r²SCAN+U single point, 18 runs: from 11 s (18 atoms, 120 k-points, light settings) to 3.0 min (36 atoms, 192 k-points, spin-polarised) on 16 vCPUs, summing to 17 min.", "r²SCAN+U search for the lowest filling of the orbitals, 3 runs (spin-polarised, light settings): from 2.5 min (36 atoms, 4 k-points) to 30 min (18 atoms, 2×2×2 k-mesh) on 4 vCPUs (Intel Xeon), summing to 50 min.", "r²SCAN+U relaxation, 4 runs (spin-polarised): from 25 s (18 atoms, 5×5×5 k-mesh, 6 steps) to 6.0 min (36 atoms, 64 k-points, 15 steps) on 16 vCPUs, summing to 9.0 min.", "r²SCAN+U single point with band energies, 2 runs (36 atoms, 192 k-points, spin-polarised): 69 s (bands at 79 k-points) and 93 s (bands at 10 k-points) on 16 vCPUs.", "Together these used 11 vCPU-hours."]}}